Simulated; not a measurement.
{"material": "amorphous Zr₂Al₂O₇", "defect": "P in place of Al", "method": "These results are calculated by density functional theory, in the hybrid HSE06 unless a key names another functional. The film is modelled by 6 periodic cells, with no surface, which were chosen from 8 for a low energy and a wide gap. First the learned potential PET-MAD-S 1.6 quenched them from the melt at about 60 K/ps, with springs to keep hot anions from pairing. r²SCAN then aged each by keeping whichever of over 100 local disturbances lowered it, and r²SCAN+rVV10 relaxed it to zero stress. Plain r²SCAN then relaxed its atoms once more. Each site is a random Al atom of a cell. The film only relaxes about the defect, and isn't melted or annealed with it, so an impurity that was there during growth may be bonded otherwise. Our plane-wave PAW DFT code relaxed each charge at fixed volume and spin, first in r²SCAN (500 eV) from distorted starts and from the neighbouring charges' structures, and then in HSE06 (450 eV) from the best of those, at Γ. Spin–orbit coupling and zero-point motion are left out. Charged cells have Kumagai and Oba's correction, and vertical levels that of Gake et al., both in our own code, with the film's dielectric constants from perturbation theory in r²SCAN, at Γ in one to three of its cells.", "known_error": "In our tests, mostly on vacancies, H and main-group guests in oxides and nitrides, a site's thermodynamic level in HSE06 moved by 0.05 eV in VASP at the same structures (root mean square), by 0.2 in a cell four times as large, and by 0.2 with 60% more starts, which moved a mean of six sites by 0.1. Most hardly moved, and a few by 1 eV or more. Those starts moved HSE06's vertical levels by 0.4 eV, and formation energies in both HSE06 and r²SCAN by 0.2, apart from two sites in Si₃N₄. Where we compared them, HSE06's gaps of such cells lay from about 1.5 eV under measured ones (SiO₂ and AlN) to about 1 over (Nb₂O₅), so whether a level near an edge is in a real film's gap isn't settled.", "check_against_measurements": "In HSE06, eleven vertical levels in amorphous oxides were 0.9 eV from measured absorption, photoemission and detrapping energies (root mean square), which misses our bar of 0.6, though an absorption also has the attraction that these leave out. The error in a change was 1.2 eV, against 2.1 for predicting none. HSE06's thermodynamic levels in two silicate glasses failed against redox potentials in melts: under 80% of pairs were in order, and changes were worse than predicting none. A melt compensates each charge and these cells don't, and the errors follow the defect's charge, by about 1 eV for each unit.", "definitions": "A level is the Fermi level at which two relaxed charges are equal in energy, whatever barrier lies between them. A vertical level keeps the atoms of its first charge, and has no attraction between electron and hole. Each method's edges are its own highest filled and lowest empty levels of the same cell with nothing added. They can be tail states, and they and the film's own traps can lie on the miscoordinated atoms that a fast quench leaves. U is the level at which a charge gains an electron less that at which it loses one. It is given only at sites where every carrier is on or beside the defect, and the spin on the P changes in both steps with no bond between anions made or broken, so its mean needn't be the difference of the mean levels. A carrier counts as spread if under about half of it lies in a sphere of 15 atoms' volume. So small a cell can't hold a shallow, hydrogen-like state. A state with no unpaired electron is spin-restricted. Each method has its own state of each charge, which is the lowest that it found, except that one with a spread carrier has to be 0.7 eV lower to count, and one with a carrier trapped elsewhere 0.5 eV. Charges that weren't tried can be lower, as the film itself can trap further carriers. A bond is any contact within 0.45 Å of the covalent radii's sum that no third atom bridges at over 80°. Formation energies have the Fermi level at the method's own valence edge, and exchange atoms with black P and fcc Al. They leave out what the glass itself gained, where undoing the defect shows a gain. If the P held all the change, its formal valence would be the charge plus 3. An atom's spin or share is that in its Voronoi cell.", "charges_tried": ["+2", "+1", "0", "−1"], "site": "5 of 6", "place_angstrom": [6.48, 4.08, 9.86], "bonds_of_the_Al_that_was_there_in_r2scan": "O at 1.83, O at 1.87, O at 1.91, O at 1.93, O at 1.93 Å", "the_host_cells_atoms_by_number_of_bonds_in_r2scan": {"Al": {"4": 6, "5": 8, "6": 6}, "O": {"2": 1, "3": 45, "4": 22, "5": 2}, "Zr": {"5": 1, "6": 5, "7": 12, "8": 2}}, "structure_before_relaxing_made_from_the_r2scan_host": {"lattice_angstrom": [[10.869, -0.009, 0.049], [-0.009, 10.993, -0.006], [0.049, -0.006, 10.431]], "positions_angstrom": {"Al1": [4.54, 2.2, 2.85], "Al2": [7.23, 6.58, 1.4], "Al3": [8.77, 4.85, 7.53], "Al4": [7.01, 7.08, 8.87], "Al5": [2.07, 6.8, 0.19], "Al6": [7.71, 7.57, 6.02], "Al7": [2.4, 2.73, 5.15], "Al8": [10.61, 6.17, 1.85], "Al9": [3.78, 3.19, 8.09], "Al10": [0.81, 1.35, 6.95], "Al11": [2.2, 9.69, 9.17], "Al12": [6.32, 4.21, 2.94], "Al13": [1.89, 7.08, 7.37], "Al14": [0.9, 4.27, 7.18], "Al15": [10.73, 0.27, 9.33], "Al16": [2.63, 1.6, 0.32], "Al17": [9.0, 5.16, 4.29], "Al18": [6.86, 0.26, 3.56], "Al19": [4.09, 6.06, 8.89], "O20": [10.3, 10.08, 3.22], "O21": [1.22, 5.75, 6.29], "O22": [7.69, 0.36, 1.95], "O23": [5.91, 7.18, 5.48], "O24": [10.47, 1.78, 8.33], "O25": [1.42, 1.98, 3.73], "O26": [4.53, 3.98, 2.56], "O27": [4.63, 10.39, 7.67], "O28": [9.18, 8.86, 5.87], "O29": [0.25, 7.78, 7.9], "O30": [10.21, 2.39, 2.43], "O31": [8.55, 1.32, 4.14], "O32": [1.42, 8.1, 5.55], "O33": [4.32, 8.1, 2.23], "O34": [5.29, 10.44, 3.0], "O35": [7.63, 3.9, 8.44], "O36": [5.32, 7.36, 8.68], "O37": [1.88, 6.07, 2.02], "O38": [0.51, 9.73, 10.02], "O39": [10.82, 4.63, 1.04], "O40": [3.54, 6.63, 4.18], "O41": [6.42, 0.64, 5.35], "O42": [9.19, 2.91, 10.43], "O43": [3.74, 6.48, 6.97], "O44": [0.26, 7.19, 0.34], "O45": [8.87, 6.48, 2.0], "O46": [2.47, 8.55, 0.35], "O47": [7.41, 9.53, 4.18], "O48": [6.85, 8.86, 7.02], "O49": [2.08, 10.28, 2.38], "O50": [0.95, 1.31, 10.34], "O51": [6.52, 2.17, 9.91], "O52": [3.2, 10.86, 10.04], "O53": [3.78, 2.18, 9.52], "O54": [10.35, 4.6, 8.26], "O55": [3.42, 3.81, 6.41], "O56": [3.84, 1.22, 1.6], "O57": [3.95, 1.98, 4.45], "O58": [6.32, 2.14, 3.16], "O59": [8.75, 4.31, 5.85], "O60": [2.49, 1.23, 6.31], "O61": [0.74, 2.95, 6.05], "O62": [5.01, 1.94, 7.36], "O63": [8.09, 3.92, 3.42], "O64": [10.67, 5.2, 3.64], "O65": [2.02, 3.2, 0.94], "O66": [2.32, 4.39, 4.16], "O67": [6.96, 5.92, 10.2], "O68": [0.12, 7.64, 2.97], "O69": [9.61, 9.98, 8.11], "O70": [7.2, 0.06, 8.56], "O71": [9.12, 0.4, 10.19], "O72": [4.91, 4.48, 8.81], "O73": [3.83, 6.16, 0.27], "O74": [8.26, 1.65, 6.8], "O75": [1.89, 3.52, 8.45], "O76": [9.44, 9.06, 1.13], "O77": [2.25, 6.23, 8.94], "O78": [1.17, 10.76, 7.96], "O79": [8.04, 6.51, 7.5], "O80": [5.61, 10.26, 0.19], "O81": [6.89, 3.91, 1.23], "O82": [6.0, 4.2, 4.88], "O83": [10.73, 0.31, 5.83], "O84": [6.07, 6.02, 2.65], "O85": [2.76, 8.61, 7.89], "O86": [4.41, 9.47, 5.24], "O87": [7.09, 8.33, 1.95], "O88": [8.47, 6.82, 4.56], "O89": [7.97, 8.31, 9.63], "Zr90": [5.14, 0.71, 9.17], "Zr91": [10.55, 0.92, 3.88], "Zr92": [4.37, 0.57, 5.95], "Zr93": [3.9, 10.02, 1.46], "Zr94": [7.96, 10.5, 6.7], "Zr95": [8.28, 1.89, 8.83], "Zr96": [4.37, 5.26, 5.45], "Zr97": [0.68, 9.19, 1.63], "Zr98": [0.15, 9.37, 6.51], "Zr99": [9.99, 8.29, 9.5], "Zr100": [1.05, 3.66, 2.59], "Zr101": [7.61, 10.09, 0.36], "Zr102": [0.35, 3.29, 9.92], "Zr103": [8.88, 8.44, 3.13], "Zr104": [4.71, 8.46, 6.99], "Zr105": [7.42, 2.65, 5.23], "Zr106": [8.27, 2.4, 1.75], "Zr107": [3.98, 5.94, 2.19], "Zr108": [5.53, 8.5, 3.76], "Zr109": [1.43, 6.46, 4.34], "P110": [6.48, 4.08, 9.86]}}, "gap_in_hse06_ev": 4.98, "gap_in_r2scan_ev": 3.8, "levels": [{"charges": "+2/+1", "above_valence_edge_in_hse06_ev": 4.17, "below_conduction_edge_in_hse06_ev": 0.81, "above_valence_edge_in_r2scan_ev": 3.22}, {"charges": "+1/0", "above_valence_edge_in_hse06_ev": 2.0, "below_conduction_edge_in_hse06_ev": 2.98, "above_valence_edge_in_r2scan_ev": 1.23}, {"charges": "0/−1", "above_valence_edge_in_hse06_ev": 4.01, "below_conduction_edge_in_hse06_ev": 0.96, "above_valence_edge_in_r2scan_ev": 3.23}, {"charges": "+2/0", "above_valence_edge_in_hse06_ev": 3.08, "below_conduction_edge_in_hse06_ev": 1.89, "above_valence_edge_in_r2scan_ev": 2.23}], "vertical_levels": [{"from_charge": "+1", "to_charge": "+2", "above_valence_edge_in_hse06_ev": 0.12, "below_conduction_edge_in_hse06_ev": 4.86}, {"from_charge": "+1", "to_charge": "0", "above_valence_edge_in_hse06_ev": 4.1, "below_conduction_edge_in_hse06_ev": 0.88}, {"from_charge": "0", "to_charge": "+1", "above_valence_edge_in_hse06_ev": 0.18, "below_conduction_edge_in_hse06_ev": 4.8}, {"from_charge": "−1", "to_charge": "0", "above_valence_edge_in_hse06_ev": 2.31, "below_conduction_edge_in_hse06_ev": 2.67}], "u_by_charge_in_hse06_ev": {"+1": -2.17, "0": 2.02}, "states_in_hse06": [{"charge": "+2", "unpaired_electrons": 0, "lowest_of_the_charges_tried_at_fermi_levels": "below 3.08 eV", "formation_energy_in_r2scan_ev": -0.09, "correction_included_in_hse06_ev": 0.53, "bonds_of_the_added_P": "O at 1.51, O at 1.53, O at 1.58, O at 1.59 Å", "unpaired_electrons_tried_in_either_method": [0], "starts": {"HSE06": 1, "r²SCAN": 12}, "largest_force_ev_per_angstrom": 0.029, "relaxed_positions_of_atoms_that_moved_over_0.15_angstrom": {"Al2": [7.26, 6.77, 1.41], "Al4": [7.04, 7.51, 8.63], "Al9": [3.43, 2.72, 7.78], "Al12": [6.24, 4.24, 3.07], "Al15": [10.91, 0.32, 9.38], "O22": [7.92, 0.34, 2.13], "O28": [9.21, 8.75, 5.7], "O31": [8.53, 1.3, 4.34], "O35": [7.59, 4.01, 8.67], "O40": [3.5, 6.49, 4.24], "O47": [7.41, 9.61, 4.33], "O48": [6.93, 8.74, 7.13], "O51": [6.97, 1.4, 10.41], "O60": [2.6, 1.45, 6.62], "O63": [8.01, 3.98, 3.19], "O66": [2.13, 4.33, 4.09], "O67": [7.13, 6.09, 10.1], "O69": [9.51, 9.88, 7.91], "O70": [7.14, 0.06, 8.37], "O71": [9.24, 0.16, 10.05], "O72": [5.29, 4.75, 9.05], "O80": [5.59, 10.11, 0.14], "O81": [6.68, 3.9, 0.65], "O84": [6.09, 5.95, 2.47], "O87": [7.1, 8.43, 2.07], "O89": [7.98, 8.42, 9.76], "Zr95": [8.38, 1.71, 8.91], "Zr99": [9.99, 8.47, 9.58], "Zr101": [7.57, 10.22, 0.48], "Zr106": [8.17, 2.37, 1.64], "P110": [6.64, 4.62, 9.77]}}, {"charge": "+1", "unpaired_electrons": 1, "carriers": "on or beside the defect", "formation_energy_in_r2scan_ev": 3.13, "correction_included_in_hse06_ev": 0.18, "bonds_of_the_added_P": "O at 1.59, O at 1.62, O at 1.68, O at 1.88 Å", "atoms_with_most_spin": [{"atom": "P110", "spin": 0.56}, {"atom": "O67", "spin": 0.12, "from_the_added_atom_angstrom": 1.9, "bonds": "Al at 1.80, Al at 1.82, P at 1.88 Å"}, {"atom": "O51", "spin": 0.11, "from_the_added_atom_angstrom": 1.7, "bonds": "P at 1.68, Zr at 2.16, Zr at 2.33 Å"}], "other_minima": [{"uncorrected_energy_over_this_in_hse06_ev": 0.21, "unpaired_electrons": 1}], "unpaired_electrons_tried_in_either_method": [1], "starts": {"HSE06": 2, "r²SCAN": 16}, "largest_force_ev_per_angstrom": 0.011, "relaxed_positions_of_atoms_that_moved_over_0.15_angstrom": {"Al7": [2.34, 2.67, 5.02], "Al9": [3.68, 3.18, 7.91], "O25": [1.42, 1.85, 3.64], "O35": [7.71, 4.03, 8.76], "O40": [3.57, 6.3, 4.26], "O43": [3.6, 6.72, 6.88], "O51": [6.57, 2.37, 9.94], "O55": [3.27, 3.76, 6.19], "O61": [0.65, 2.86, 5.96], "O66": [2.1, 4.27, 4.01], "O72": [4.69, 4.7, 8.0], "O75": [1.84, 3.44, 8.33], "O81": [7.14, 3.98, 1.14], "Zr96": [4.52, 5.24, 5.81], "Zr106": [8.35, 2.32, 1.87], "P110": [6.73, 4.04, 10.05]}}, {"charge": "0", "unpaired_electrons": 0, "carriers": "on or beside the defect", "lowest_of_the_charges_tried_at_fermi_levels": "above 3.08 eV and below 4.01 eV", "formation_energy_in_r2scan_ev": 4.36, "bonds_of_the_added_P": "O at 1.62, O at 1.68, O at 1.68 Å", "unpaired_electrons_tried_in_either_method": [0, 2], "starts": {"HSE06": 1, "r²SCAN": 25}, "largest_force_ev_per_angstrom": 0.031, "relaxed_positions_of_atoms_that_moved_over_0.15_angstrom": {"Al2": [7.28, 6.75, 1.44], "Al4": [7.01, 7.41, 8.7], "Al7": [2.31, 2.65, 5.01], "Al9": [3.71, 3.17, 7.93], "Al15": [10.88, 0.35, 9.4], "Al16": [2.74, 1.72, 0.28], "O22": [7.9, 0.28, 2.14], "O25": [1.35, 1.84, 3.65], "O28": [9.19, 8.77, 5.74], "O30": [10.09, 2.3, 2.48], "O31": [8.51, 1.26, 4.34], "O35": [7.66, 4.0, 8.85], "O40": [3.54, 6.27, 4.25], "O42": [9.34, 2.74, 10.47], "O43": [3.58, 6.74, 6.85], "O47": [7.39, 9.57, 4.34], "O48": [6.93, 8.76, 7.18], "O51": [6.94, 1.52, 10.43], "O53": [3.95, 2.33, 9.51], "O55": [3.25, 3.72, 6.19], "O61": [0.64, 2.86, 5.98], "O66": [2.06, 4.24, 4.0], "O67": [7.11, 6.09, 10.17], "O69": [9.5, 9.87, 7.96], "O70": [7.14, 0.1, 8.42], "O71": [9.22, 0.18, 10.07], "O72": [4.65, 4.73, 7.93], "O74": [8.19, 1.77, 6.9], "O81": [7.16, 4.07, 1.07], "O87": [7.11, 8.42, 2.08], "O89": [7.95, 8.41, 9.77], "Zr95": [8.36, 1.78, 8.93], "Zr96": [4.48, 5.22, 5.82], "Zr99": [9.97, 8.48, 9.58], "Zr100": [0.9, 3.56, 2.54], "Zr101": [7.56, 10.22, 0.47], "P110": [6.61, 4.49, 10.06]}}, {"charge": "−1", "unpaired_electrons": 1, "carriers": "on or beside the defect", "lowest_of_the_charges_tried_at_fermi_levels": "above 4.01 eV", "formation_energy_in_r2scan_ev": 7.59, "correction_included_in_hse06_ev": 0.02, "bonds_of_the_added_P": "O at 1.62, O at 1.67 Å", "atoms_with_most_spin": [{"atom": "P110", "spin": 0.68}], "unpaired_electrons_tried_in_either_method": [1], "starts": {"HSE06": 1, "r²SCAN": 27}, "largest_force_ev_per_angstrom": 0.034, "relaxed_positions_of_atoms_that_moved_over_0.15_angstrom": {"Al2": [7.29, 6.67, 1.67], "Al3": [8.73, 4.77, 7.41], "Al4": [6.97, 7.07, 9.05], "Al6": [7.39, 7.25, 6.14], "Al7": [2.32, 2.67, 5.01], "Al9": [3.61, 3.12, 7.87], "Al12": [6.28, 4.14, 3.1], "Al14": [0.76, 4.17, 7.06], "Al17": [8.98, 5.36, 4.08], "Al18": [6.85, 0.42, 3.59], "O20": [10.36, 10.25, 3.06], "O23": [5.75, 7.08, 5.52], "O25": [1.43, 1.9, 3.58], "O28": [9.48, 9.17, 5.43], "O35": [7.65, 3.4, 7.54], "O40": [3.54, 6.29, 4.25], "O41": [6.42, 0.81, 5.36], "O42": [9.17, 2.71, 10.39], "O43": [3.55, 6.7, 6.9], "O45": [8.89, 6.44, 2.37], "O47": [7.41, 9.74, 4.29], "O49": [2.18, 10.16, 2.42], "O54": [10.25, 4.49, 8.23], "O55": [3.22, 3.74, 6.18], "O59": [8.94, 4.51, 5.69], "O61": [0.62, 2.83, 5.93], "O65": [1.99, 3.3, 0.82], "O66": [2.08, 4.26, 4.03], "O67": [7.15, 6.21, 10.49], "O69": [9.56, 9.82, 7.87], "O70": [7.08, 0.22, 8.28], "O71": [9.1, 0.1, 10.02], "O72": [4.59, 4.66, 7.97], "O74": [8.64, 1.32, 6.61], "O75": [1.76, 3.39, 8.31], "O76": [9.4, 8.94, 1.21], "O79": [7.85, 6.32, 7.62], "O83": [11.1, 0.24, 5.75], "O87": [7.14, 8.4, 2.19], "O88": [8.39, 6.95, 4.73], "O89": [7.93, 8.46, 9.51], "Zr94": [7.99, 10.39, 6.44], "Zr95": [8.32, 1.77, 8.65], "Zr96": [4.5, 5.2, 5.85], "Zr101": [7.63, 10.0, 0.52], "Zr103": [9.0, 8.58, 3.39], "Zr105": [7.63, 2.77, 5.47], "P110": [6.34, 3.74, 10.23]}}]}